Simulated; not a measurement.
{"formula": "ZrAu4", "space_group": "Pnma", "property": "plasma frequency and Fermi velocity", "method": {"name": "r²SCAN", "program": "The DFT code and BoltzTraP2 26.3.1", "known_error": "In our tests on 28 metals, its plasma frequencies missed the measured ones by 13% in the median and were mostly too high, most of all in the magnets Fe and FeSn, at 1.7 and 2.6 times the measured."}, "notes": ["BoltzTraP2 interpolated the bands from 288 irreducible k-points. The sums over the Fermi surface are at 300 K, without spin–orbit coupling. The plasma frequency is Drude's, unscreened. All electrons are taken to have one mean free path λ, which isn't calculated. Correlations that make electrons heavier are left out."], "values": {"plasma_frequency_eV": 3.53, "rms_fermi_velocity_1e5_m_per_s": 4.89, "resistivity_times_mean_free_path_1e-16_ohm_m2": 21.5, "lowest_plasma_frequency_eV": 3.09, "highest_plasma_frequency_eV": 4.21, "resistivity_times_mean_free_path_along_best_axis_1e-16_ohm_m2": 16.4, "resistivity_times_mean_free_path_along_worst_axis_1e-16_ohm_m2": 26.3}, "structure": {"cell": {"a": 5.073, "b": 4.926, "c": 14.461}, "sites": [["Zr", "4c", 0.1563, 0.25, 0.0982], ["Au", "4c", 0.1564, 0.25, 0.2985], ["Au", "4c", 0.1611, 0.25, 0.4996], ["Au", "4c", 0.1607, 0.25, 0.8991], ["Au", "4c", 0.1769, 0.25, 0.6965]], "relaxed_in": "r²SCAN", "starting_structure": "a calculated one from the Materials Project"}, "ground_state": {"method": "r²SCAN", "program": "dft", "energy_above_hull_meV_per_atom": 0, "magnetic_order": "none"}, "notes_on_the_results": {"notes": ["The plasma frequency is 4.21 eV along b, 3.18 along c and 3.09 along a, with a root mean square of 3.53. On their own k-mesh, these sums have 0.36 states per eV and atom at the Fermi level.", "The resistivity times λ is 16.4 × 10⁻¹⁶ Ω m² along b, 24.5 along a and 26.3 along c, with a harmonic mean of 21.5."]}, "run_times": {"this_property": ["r²SCAN single point with band energies, 5 runs (20 atoms, 120 k-points): from 21 s (bands at 48 k-points) to 1.9 min (bands at 288 k-points) on 16 vCPUs, summing to 4.5 min.", "BoltzTraP2, band interpolation and Boltzmann transport, 3 runs (20 atoms, 9 bands): from 3 s (48 irreducible k-points) to 5 s (288 irreducible k-points) on 4 vCPUs (AMD EPYC), summing to 11 s.", "Together these used 74 vCPU-minutes."]}}